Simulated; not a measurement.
{"property": "segregation of a dopant, solute or vacancy to a planar fault", "host": "Au", "host_structure": "fcc", "fault": "intrinsic stacking fault on (1 1 1)", "guest": "Ga on a site of Au", "series": ["Guests on sites of Au at the intrinsic stacking fault on (1 1 1) in fcc Au"], "definition": "A segregation energy is that of the cell with the guest at a site, less that with it at the reference, 13.1 Å from the fault's middle. A negative one means that the fault binds the guest.", "method": "r²SCAN in VASP 6.6.1, with plane waves and PAW, in a fixed periodic cell of 132 sites, in which the faults lie 26 Å apart and the guest 10.1 Å from its images. The learned potential PET-MAD, which knows no charge, relaxed 15 starts, with the guest or its neighbours pushed off each site. r²SCAN relaxed every atom, from each ideal site, with no shake to break a start's symmetry. It took the PAW files Au and Ga_d, and our own optimiser moved the atoms. Any Bader charges are critic2's, on VASP's grid, and any moments are within the PAW spheres. The plane waves had a cutoff of 350 eV, with Gaussian smearing of 0.2 eV, and energies are taken to zero width. It was relaxed on 4×4×1 k-points, and its energy is on 6×6×2. Each final structure was run with and without spin, on the coarser mesh, and the lower state kept. PBEsol and RPBE repeated the main sites as single points on r²SCAN's structures, at 350 and 350 eV. The structures were scaled by 0.989 for PBEsol and 1.017 for RPBE, which brings the pure host to that functional's own volume. There is no spin–orbit coupling, and no vibration or temperature. Neighbours are listed out to 3.56 Å, or to 1.22 times the nearest one's distance if that is more. The clean fault's and the perfect crystal's values are from smaller cells, with their own meshes and cutoffs.", "known_errors": "No segregation energy has been checked directly. The changes that they imply in an intrinsic fault's energy missed their check against four measured alloys of Cu and Ag, with 5 to 10% of solute: all fell, as measured, but the median error was 75% (8 mJ/m²), and the three of Cu fell too far. Wider or longer cells, or denser k-meshes, moved the energies of ten substitutional solutes in nonmagnetic elemental metals by 0.005 eV (5%) on average, and at most by 0.02. Larger cells weren't tried in compounds. A search with three times the starts and no symmetry changed one of 13 cases drawn at random, none of them an interstitial, by over 0.01 eV. That was Ni in TiN, by 0.06, which can leave its site in several directions. A metal's expansion is an estimate, corrected by the finer mesh's stress and a guessed stiffness, and can differ by 0.05 Å from its relaxed structure's. Any checks and tests that are quoted were made in another program, our DFT code, on like cells. On six nonmagnetic solutes in metals, the two programs' segregation energies differed on average by 0.005 eV (6%) in r²SCAN, and 0.006 (9%) in PBEsol and RPBE.", "segregation_energy_on_the_site_nearest_the_fault's_middle_eV": {"r2SCAN": -0.038, "PBEsol": -0.065, "RPBE": -0.034}, "agreement": "The methods agree on the sign. They span 0.031, or 68% of their mean size.", "sites": [{"height_ang": -1.2, "segregation_energy_eV": {"r2SCAN": -0.038, "PBEsol": -0.065, "RPBE": -0.034}, "r2SCAN": {"without_the_guest": {"stacking": "hexagonal", "neighbours_ang": "6 Au at 2.918, 3 Au at 2.926, 3 Au at 2.936"}, "neighbours_ang": "9 Au at 2.888, 3 Au at 2.903", "move_off_the_site_ang": 0.02, "bader_charge_e": 0.7, "segregation_on_the_coarser_mesh_eV": -0.072}}, {"height_ang": -3.59, "segregation_energy_eV": {"r2SCAN": -0.014, "PBEsol": -0.033, "RPBE": -0.011}, "r2SCAN": {"without_the_guest": {"stacking": "cubic", "neighbours_ang": "9 Au at 2.918, 3 Au at 2.926"}, "neighbours_ang": "9 Au at 2.887, 3 Au at 2.902", "move_off_the_site_ang": 0.02, "bader_charge_e": 0.7, "segregation_on_the_coarser_mesh_eV": -0.035}}, {"height_ang": -5.98, "segregation_energy_eV": {"r2SCAN": -0.001}, "r2SCAN": {"without_the_guest": {"stacking": "cubic", "neighbours_ang": "12 Au at 2.918"}, "neighbours_ang": "9 Au at 2.887, 3 Au at 2.893", "move_off_the_site_ang": 0.0, "bader_charge_e": 0.7, "segregation_on_the_coarser_mesh_eV": -0.013}}, {"height_ang": -10.74, "segregation_energy_eV": {"r2SCAN": 0.001}, "r2SCAN": {"without_the_guest": {"stacking": "cubic", "neighbours_ang": "12 Au at 2.918"}, "neighbours_ang": "9 Au at 2.887, 3 Au at 2.893", "move_off_the_site_ang": 0.0, "bader_charge_e": 0.7, "segregation_on_the_coarser_mesh_eV": -0.001}}, {"height_ang": -13.13, "role": "the reference", "stands_at_eV": 0.0, "r2SCAN": {"without_the_guest": {"stacking": "cubic", "neighbours_ang": "12 Au at 2.918"}, "neighbours_ang": "12 Au at 2.888", "move_off_the_site_ang": 0.0, "bader_charge_e": 0.7}}], "change_in_the_fault's_energy_for_each_percent_of_those_sites_mJ_per_m2": {"about": "It's an estimate for dilute guests spread at random, with no segregation. One part sums the energies on the 6 atomic planes of Au nearest the fault, and is uncertain by about 0.7, from the reference alone. The other is from the fault's own stress, as each per cent changes the lattice by −0.025%, taken as alike along all axes.", "r2SCAN": -2.7, "its_parts": {"from_the_sites": -2.3, "from_the_lattice": -0.4}}, "relaxation_volume_at_the_reference_from_the_cell's_pressure_r2SCAN_ang3": -1.3, "clean_fault_r2SCAN": {"energy_mJ_per_m2": 30.9, "expansion_along_the_normal_ang": 0.04, "volume_for_each_site_ang3": 17.6}, "perfect_crystal_r2SCAN": {"space_group": "Fm-3m (225)", "unstrained_cell_to_which_the_indices_refer": {"a_ang": 4.127, "b_ang": 4.127, "c_ang": 4.127, "alpha": 90.0, "beta": 90.0, "gamma": 90.0}, "bulk_modulus_at_fixed_shape_and_sites_GPa": 155}, "structures_r2SCAN": {"about": "The atoms are those nearest the guest, in Å from it, with z along the fault's normal.", "cell_ang": [[8.754, -5.054, 0.0], [0.0, 10.108, 0.0], [0.0, 0.0, 26.255]], "at_a_height_of_-1.2_ang": ["Ga 0.000 0.000 0.000", "Au 1.449 0.837 2.353", "Au 0.000 -1.673 2.353", "Au -1.449 0.837 2.353", "Au 1.438 2.506 -0.021", "Au 2.889 -0.007 -0.021", "Au -1.451 -2.499 -0.021", "Au 1.451 -2.499 -0.021", "Au -2.889 -0.007 -0.021", "Au -1.438 2.506 -0.021", "Au 1.443 0.833 -2.377", "Au 0.000 -1.666 -2.377", "Au -1.443 0.833 -2.377", "Au -2.926 -1.690 2.394", "Au 2.926 -1.690 2.394", "Au 0.000 3.379 2.394", "Au -2.931 -1.692 -2.419", "Au 2.931 -1.692 -2.419", "Au 0.000 3.385 -2.419", "Au 0.000 0.000 4.765", "Au 4.370 2.523 -0.022", "Au 0.000 -5.046 -0.022", "Au -4.370 2.523 -0.022", "Au 2.915 3.369 2.382", "Au 4.375 0.840 2.382", "Au -1.460 -4.209 2.382", "Au 1.460 -4.209 2.382", "Au -4.375 0.840 2.382", "Au -2.915 3.369 2.382", "Au 2.911 3.367 -2.416"], "at_the_reference": ["Ga 0.000 0.000 0.000", "Au 1.443 2.500 0.000", "Au 2.887 0.000 0.000", "Au -1.443 -2.500 0.000", "Au 1.443 -2.500 0.000", "Au -2.887 0.000 0.000", "Au -1.443 2.500 0.000", "Au 1.443 0.833 -2.360", "Au -1.443 -0.833 2.360", "Au 1.443 -0.833 2.360", "Au 0.000 -1.667 -2.360", "Au 0.000 1.667 2.360", "Au -1.443 0.833 -2.360", "Au 2.931 1.692 2.392", "Au -2.931 -1.692 -2.392", "Au 0.000 -3.384 2.392", "Au 2.931 -1.692 -2.392", "Au -2.931 1.692 2.392", "Au 0.000 3.384 -2.392", "Au -4.370 -0.837 2.380", "Au 2.910 3.366 -2.380", "Au -2.910 -3.366 2.380", "Au 4.370 0.837 -2.380", "Au -1.460 -4.203 -2.380", "Au 2.910 -3.366 2.380", "Au 1.460 -4.203 -2.380", "Au 4.370 -0.837 2.380", "Au -4.370 0.837 -2.380", "Au -1.460 4.203 2.380", "Au -2.910 3.366 -2.380"]}, "run_times": ["r²SCAN relaxation of the perfect crystal, in VASP (1 atoms): 424 s on 16 vCPUs (AMD EPYC).", "r²SCAN relaxation of a fault, with single points of it and of the perfect crystal, in VASP (11 atoms): 1,993 s on 32 vCPUs (AMD EPYC).", "a search of a guest's sites and forms on the learned potential PET-MAD (132 atoms): 32 s on 16 vCPUs (Intel Xeon).", "r²SCAN runs of the wide cell without a guest, in VASP, 2 runs (132 atoms): 7,513 to 8,889 s each on 32 vCPUs (AMD EPYC).", "r²SCAN relaxation and single point of a guest at one site, in VASP, 5 runs (132 atoms): 8,258 to 12,843 s each on 32 vCPUs (AMD EPYC).", "PBEsol search for the perfect crystal's volume, in VASP (1 atoms): 59 s on 16 vCPUs (Intel Xeon).", "PBEsol single points on r²SCAN's structures, in VASP, 3 runs (132 atoms): 3,262 to 4,334 s each on 32 vCPUs (AMD EPYC).", "RPBE search for the perfect crystal's volume, in VASP (1 atoms): 77 s on 16 vCPUs (Intel Xeon).", "RPBE single points on r²SCAN's structures, in VASP, 3 runs (132 atoms): 3,211 to 8,781 s each on 32 vCPUs (AMD EPYC, Intel Xeon)."]}